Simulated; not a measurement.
{"formula": "ZrAg3", "space_group": "Pmmn", "property": "electric field gradients and quadrupole couplings", "method": {"name": "r²SCAN", "program": "dft", "known_error": "In our tests on 74 crystals, 83 quadrupole couplings of various elements lay typically 10% from the measured ones, and within 25% four times in five, though small ones can be far off."}, "notes": ["The gradients are for atoms at rest. Vzz is the tensor's principal value of largest size. A coupling is the size of eQVzz/h, for the isotope's tabulated quadrupole moment Q (Stone, IAEA, INDC(NDS)-0833, 2021). A site's number counts its element's sites in the structure's order."], "caution": "Some of these results are doubtful; see the notes after them.", "structure": {"origin_choice": 2, "cell": {"a": 4.844, "b": 6.093, "c": 4.951}, "sites": [["Zr", "2a", 0.25, 0.25, 0.1603], ["Ag", "2b", 0.25, 0.75, 0.1743], ["Ag", "4e", 0.25, 0.5037, 0.6662]], "relaxed_in": "r²SCAN", "starting_structure": "a calculated one from the Open Quantum Materials Database"}, "values": {"sites": {"Zr": {"Vzz_1e21_V_per_m2": 3.69, "asymmetry": 0.59, "Vzz_axis": "along c", "isotope": "91Zr", "quadrupole_coupling_size_MHz": 15.7, "highest_NQR_line_MHz": 4.44}, "Ag1": {"Vzz_1e21_V_per_m2": 3.5, "asymmetry": 0.87}, "Ag2": {"Vzz_1e21_V_per_m2": -2.29, "asymmetry": 0.71}}}, "ground_state": {"method": "r²SCAN", "program": "dft", "energy_above_hull_meV_per_atom": 36, "magnetic_order": "none"}, "notes_on_the_results": {"notes": ["At Ag1 and Ag2, a coarser mesh of k-points may change the gradient by up to a quarter, or by 0.04 × 10²¹ V/m² where it is small.", "Where the asymmetry is near 1, Vzz's sign and axis say little."]}, "run_times": {"this_property": ["r²SCAN single point with electric field gradients, 2 runs (8 atoms): 16 s (1,296 k-points) and 23 s (2,772 k-points) on 16 vCPUs."]}}